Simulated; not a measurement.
{"series": "Knocking H off Ge(100)-(2×1), with one H on each dimer atom, from atom 72", "what_changes": "the kick's angle from the normal, at one azimuth", "about": "These values are gathered from the members' own records, and the series may have further members that aren't given here. A pair of members is compared in the methods that have both. The methods disagree on it if two put it in opposite orders, each by more than any stated margin, and it's otherwise too close to tell if one is within that margin. Signs are counted likewise. A percentage is null where the mean size is within the margin. Agreement between methods doesn't show that they're right.", "quantities": [{"quantity": "the least kick that takes it off, in eV", "methods_and_checks": ["Molecular dynamics in r²SCAN in VASP, on few k-points, with each threshold found to within 3%. Where surfaces are compared, each has one site, chosen for its few bonds to the host, and beside a foreign atom if any is. It needn't be the easiest site. A group's atoms all get the same velocity, and the threshold for a recoil of just one of them could be quite different. A sample was searched again in other functionals. Three thresholds in r²SCAN were checked against electron-beam damage. A threshold's largest part is the energy to free an atom, which was checked by 24 elements' cohesive energies, without zero-point or spin–orbit terms. In r²SCAN those are a mean of 0.36 eV (6%) off, and the differences between elements 0.51 eV (25%), of which 94% have the right sign. The three thresholds meet the marks that were set beforehand, but those differences miss theirs, of 20%, so a comparison between elemental solids is rough."], "members": [{"member": "0°", "r²SCAN": 3.22}, {"member": "25°", "r²SCAN": 3.23}, {"member": "50°", "note": "After a weaker kick it comes back while moving fast sideways, and might then bounce off.", "r²SCAN": 3.72}]}, {"quantity": "the frozen removal energy, in eV", "methods_and_checks": ["In VASP, on few k-points. The energy to take the kicked atoms far away with every atom frozen, theirs and the slab's, as single points on the r²SCAN structure. The slab and the free atoms are each neutral, and each the lowest that a few starting spins led to. The other methods start from r²SCAN's electronic states, and only rVV10 has long-range dispersion. Nothing relaxes, so it's more than a desorption energy. It can't be measured."], "members": [{"member": "0°", "r²SCAN": 3.16, "r²SCAN+rVV10": 3.17, "PBEsol": 3.15, "RPBE": 2.95, "HSE06": 3.14}, {"member": "25°", "r²SCAN": 3.16, "r²SCAN+rVV10": 3.17, "PBEsol": 3.15, "RPBE": 2.95, "HSE06": 3.14}, {"member": "50°", "r²SCAN": 3.16, "r²SCAN+rVV10": 3.17, "PBEsol": 3.15, "RPBE": 2.95, "HSE06": 3.14}], "agreement": {"margin": 0.1, "all methods": {"on_each_member's_sign": {"agree": 3, "disagree": 0}, "on_each_pair's_order": {"agree": 0, "disagree": 0, "too_close_to_tell": 3}}, "r²SCAN+rVV10 against r²SCAN": {"on_each_member's_sign": {"agree": 3, "disagree": 0}, "on_each_pair's_order": {"agree": 0, "disagree": 0, "too_close_to_tell": 3}, "mean_difference": 0.01, "mean_absolute_difference_as_percent_of_the_mean_size": 0.3, "mean_absolute_difference_in_changes_between_members_as_percent_of_their_mean_size": null}, "PBEsol against r²SCAN": {"on_each_member's_sign": {"agree": 3, "disagree": 0}, "on_each_pair's_order": {"agree": 0, "disagree": 0, "too_close_to_tell": 3}, "mean_difference": -0.01, "mean_absolute_difference_as_percent_of_the_mean_size": 0.3, "mean_absolute_difference_in_changes_between_members_as_percent_of_their_mean_size": null}, "RPBE against r²SCAN": {"on_each_member's_sign": {"agree": 3, "disagree": 0}, "on_each_pair's_order": {"agree": 0, "disagree": 0, "too_close_to_tell": 3}, "mean_difference": -0.21, "mean_absolute_difference_as_percent_of_the_mean_size": 6.6, "mean_absolute_difference_in_changes_between_members_as_percent_of_their_mean_size": null}, "HSE06 against r²SCAN": {"on_each_member's_sign": {"agree": 3, "disagree": 0}, "on_each_pair's_order": {"agree": 0, "disagree": 0, "too_close_to_tell": 3}, "mean_difference": -0.02, "mean_absolute_difference_as_percent_of_the_mean_size": 0.6, "mean_absolute_difference_in_changes_between_members_as_percent_of_their_mean_size": null}}}]}